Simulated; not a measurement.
{"formula": "C6H10N8O8Zn3", "space_group": "P2_1/c", "property": "Bader charges", "method": {"name": "r²SCAN+rVV10, with Bader's analysis of the density", "program": "our DFT code", "known_error": "In our tests on over 100 crystals, our DFT code's and VASP's mean charges of an element differed by 0.01 e in the median, and by about 0.3 e at most, in perchlorates, where our DFT code's match a calculation with all the electrons."}, "notes": ["Sites are numbered by element in the order of the structure's list, and are given only where an element's atoms differ by 0.05 e or more.", "A Bader charge is not an oxidation state: in a salt it's usually smaller, and in an alloy it also counts how the atoms share the space.", "Our own script averages the atoms' charges, and gives any maximum of the density on a bond between two like atoms of a non-metal or metalloid to those atoms.", "The remaining notes are on the crystal's structure and ground state.", "The gap in r²SCAN+rVV10 is typically 20 to 30% too narrow, by our tests."], "values": {"mean_charges_e": {"Zn": 1.37, "C": 0.93, "O": -1.26, "N": -0.47, "H": 0.42}, "charges_of_unlike_sites_e": {"Zn1": 1.42, "Zn2": 1.34, "C1": 1.07, "C2": 1.73, "C3": -0.01, "O1": -1.22, "O2": -1.27, "O3": -1.28, "O4": -1.26, "N1": -0.11, "N2": -0.8, "N3": -0.15, "N4": -0.82, "H1": 0.64, "H2": 0.6, "H3": 0.62, "H4": 0.12, "H5": 0.11}, "mean_basin_volumes_Å3": {"Zn": 10.2, "C": 6.8, "O": 16.9, "N": 12.4, "H": 3.6}}, "structure": {"cell": {"a": 7.563, "b": 14.565, "c": 6.453, "beta": 98.85}, "sites": [["Zn", "2a", 0, 0, 0], ["Zn", "4e", 0.4562, 0.2105, 0.2006], ["C", "4e", 0.2744, 0.6385, 0.7003], ["C", "4e", 0.3936, 0.0262, 0.174], ["C", "4e", 0.4199, 0.5708, 0.7562], ["O", "4e", 0.0354, 0.5493, 0.1937], ["O", "4e", 0.2545, 0.0535, 0.0614], ["O", "4e", 0.3445, 0.2383, 0.4416], ["O", "4e", 0.4733, 0.5788, 0.2687], ["N", "4e", 0.022, 0.7057, 0.6191], ["N", "4e", 0.1014, 0.623, 0.6342], ["N", "4e", 0.1412, 0.7315, 0.1738], ["N", "4e", 0.3016, 0.7286, 0.7258], ["H", "4e", 0.0804, 0.613, 0.1886], ["H", "4e", 0.1162, 0.5117, 0.1283], ["H", "4e", 0.2206, 0.2593, 0.4124], ["H", "4e", 0.4467, 0.5661, 0.9279], ["H", "4e", 0.4558, 0.0971, 0.7888]], "relaxed_in": "r²SCAN+rVV10", "starting_structure": "a measured one from the Crystallography Open Database"}, "ground_state": {"method": "r²SCAN+rVV10", "program": "our DFT code", "energy_above_hull_meV_per_atom": 172, "magnetic_order": "none"}, "notes_on_the_results": {"notes": ["The basins leave out 3% of the cell, where the density is under 0.001 electrons per bohr³."]}, "run_times": {"this_property": ["Our DFT code, r²SCAN+rVV10 single point with Bader charges (70 atoms, 60 k-points): 51 s on 16 vCPUs (AMD EPYC)."]}}